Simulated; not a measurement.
{"formula": "Ti3AuH3", "space_group": "Pm-3n", "property": "surface energy and work function", "of": {"face": "(1 1 0)", "termination": "half a plane of Au, with TiH at 0.93 Å beneath it as cut"}, "method": {"name": "r²SCAN on a slab", "program": "dft", "known_error": "In our r²SCAN tests, work functions were 0.2 eV too low on average and up to 0.7 (37 faces of 16 crystals), and five elements' mean surface energies within 21% of measurement; compounds' are untested."}, "notes": ["The surface stress is rough: in our test on one face of a metal, it went from 0.8 to 1.9 N/m with the mesh and the thickness.", "The cut leaves half of one plane on each side, and a face that ends in a whole plane can have very different values.", "The slab is bare and stoichiometric. A learned potential (PET-OMat) chose its cut and starting positions, from which r²SCAN relaxed it. A reconstruction may have been missed, and no other thickness was tried.", "The values leave out spin–orbit coupling."], "values": {"surface_energy_J_per_m2": 2.06, "work_function_eV": 4.05, "tensile_surface_stress_averaged_over_directions_N_per_m": 1.6, "outer_atoms_move_out_from_slab_middle_A": {"Au": -0.29}}, "structure": {"cell": {"a": 5.269}, "sites": [["Ti", "6c", 0.25, 0, 0.5], ["Au", "2a", 0, 0, 0], ["H", "6d", 0.25, 0.5, 0]], "relaxed_in": "r²SCAN", "starting_structure": "a calculated one from the Materials Project", "slab": {"atoms": 42, "thickness_A": 11.2, "surface_cell": {"a": 5.27, "b": 7.45, "gamma": 90.0}}}, "ground_state": {"method": "r²SCAN", "program": "dft", "energy_above_hull_meV_per_atom": 0, "magnetic_order": "none"}, "notes_on_the_results": {"notes": ["The cut breaks 30.6 Ti–Au (2.95 Å), 25.5 Ti–Ti (2.63 to 3.23 Å) and 10.2 Ti–H (1.86 Å) bonds per nm², for the two new faces together.", "Another cut of this face gives 2.09 J/m², as the mean of its two sides."]}, "run_times": {"this_property": ["The learned potential PET-OMat, first guess at the structure, which DFT may not use (14 atoms): 13 s on 4 vCPUs (AMD EPYC).", "The learned potential PET-OMat, screening and relaxations of candidate slabs, 3 runs (at most 112 atoms): from 61 s (1 face) to 2.4 min (8 faces) on 16 vCPUs, summing to 4.5 min.", "r²SCAN relaxation in a fixed cell, 5 runs (cell with vacuum): from 26 s (28 atoms, 49 k-points, 5 steps) to 1.7 min (70 atoms, 20 k-points, 11 steps) on 16 vCPUs (AMD EPYC), summing to 4.2 min.", "r²SCAN single point, 6 runs: from 18 s (28 atoms, 832 k-points) to 76 s (56 atoms, 64 k-points, cell with vacuum) on 16 vCPUs (AMD EPYC), summing to 4.7 min.", "r²SCAN single point, 3 runs (14 atoms): from 25 s (1,573 k-points) to 2.1 min (1,488 k-points) on 4 vCPUs (AMD EPYC), summing to 3.7 min.", "Together these used 3.8 vCPU-hours.", "These runs were for 5 cuts of its faces together."]}}